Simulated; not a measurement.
{"formula": "Tl2TeI6", "space_group": "P2_1/c", "property": "relaxed structure and formation energy", "method": {"name": "r²SCAN+rVV10", "program": "our DFT code", "known_error": "On compounds with a large volume per atom in our tests, it missed measured formation enthalpies by 0.06 eV per atom and volumes by 1.7% on average. Its competing phases and elements may have used any of our builds. Put on one zero, their energies agreed within 0.13 meV per atom in nine of ten, but about one magnetic run in fifty ended in another state."}, "notes": ["The values with spin–orbit coupling rest on a further run, with no atom moved. All the others leave it out. In our tests on six compounds, our DFT code and VASP differed by 0.01 eV per atom on average in the coupling's effect on the formation energy.", "The hull is built from a list of measured and predicted phases of these elements, in the same method. Most of those were relaxed by a learned potential and then loosely by DFT, which in a few left the potential's cell as it was.", "Without spin–orbit coupling, which lowers free atoms of Tl, Pb, Bi and Po, the cohesive energy is too high.", "A label such as I1 counts that element's sites, in the structure's order.", "The formation energy is relative to hcp Tl, trigonal Te and solid I₂.", "Without spin–orbit coupling, the gap in r²SCAN+rVV10 of a halide of Tl or Pb is typically about 10% too narrow.", "With spin–orbit coupling a gap in r²SCAN+rVV10 is usually too narrow, so it needn't be nearer the real one than the gap without."], "caution": "Some of these results are doubtful; see the notes after them.", "structure": {"cell": {"a": 7.682, "b": 8.34, "c": 13.541, "beta": 123.75}, "sites": [["Tl", "4e", 0.2903, 0.096, 0.753], ["Te", "2a", 0, 0, 0], ["I", "4e", 0.1619, 0.0061, 0.2553], ["I", "4e", 0.2266, 0.6947, 0.0394], ["I", "4e", 0.3616, 0.1917, 0.0443]], "relaxed_in": "r²SCAN+rVV10", "before_relaxation": {"source": "a measured one from the Crystallography Open Database", "space_group": "P2_1/c", "cell": {"a": 7.765, "b": 8.174, "c": 13.756, "beta": 124.2}, "sites": [["Tl", "4e", 0.2902, 0.0815, 0.7551], ["Te", "2a", 0, 0, 0], ["I", "4e", 0.1817, 0.0024, 0.2526], ["I", "4e", 0.2366, 0.7084, 0.025], ["I", "4e", 0.3555, 0.1926, 0.0439]]}}, "values": {"formation_energy_eV_per_atom": -0.425, "energy_above_hull_meV_per_atom": 0, "cohesive_energy_eV_per_atom": 2.2, "band_gap_eV": 1.67, "gap_is_direct": false, "least_direct_gap_eV": 1.78, "density_g_per_cm3": 5.98, "volume_Å3_per_atom": 40.07, "magnetic_order": "none", "formation_energy_with_spin_orbit_eV_per_atom": -0.38, "band_gap_with_spin_orbit_eV": 1.47, "least_direct_gap_with_spin_orbit_eV": 1.54, "dimensions_of_bonding": 3, "is_polar": false, "nearest_neighbours_Å": {"Te–I": 2.95, "Tl–I": 3.47}, "neighbours": {"Tl": "8 I at 3.47 to 3.83 Å [1 more I at 4.36 Å]", "Te": "6 I (2 at 2.95 and 4 at 2.96 Å) [TeI₆ octahedron]", "I1": "1 Te at 2.95 Å and 2 Tl at 3.47 and 3.52 Å", "I2": "1 Te at 2.96 Å and 3 Tl (1 at 3.59, 1 at 3.62 and 1 at 3.83 Å)", "I3": "1 Te at 2.96 Å and 3 Tl (1 at 3.51, 1 at 3.63 and 1 at 3.75 Å)"}, "lowest_mixture_of_other_formulas": [{"formula": "TeI4", "space_group": "Pnma", "share_of_atoms": 0.556, "formation_energy_eV_per_atom": -0.13, "structure_is_from": "the Materials Project"}, {"formula": "TlI", "space_group": "Cmcm", "share_of_atoms": 0.444, "formation_energy_eV_per_atom": -0.724, "structure_is_from": "the Materials Project"}], "energy_above_that_mixture_meV_per_atom": -31}, "measured": ["Measured at an unlisted temperature: a = 7.765 Å, b = 8.174 Å, c = 13.756 Å and β = 124.20° (Journal of Alloys and Compounds 367, 115, 2004; COD 1533514). The relaxed volume is 0.1% smaller. In the measured cell, the relaxed fractional coordinates put every atom within 0.28 Å of its measured place.", "Measured: optical gap 1.47 eV (optical).", "Measured: volume 40.12 Å³/atom (diffraction)."], "notes_on_the_results": {"notes": ["DFT reaches this structure both by itself and after a learned potential has taken the relaxation's first steps. No distortion of lower symmetry was looked for, except any that an order of spins or orbitals brings, so the crystal may be unstable against one.", "Through its 8 I, Tl shares a face with 1 Te, edges with 4 Tl and 2 Te, and corners with 6 Tl and 1 Te. Through its 6 I, Te shares faces with 2 Tl, edges with 4 Tl, and corners with 2 Tl.", "Only estimates put some other structures of this formula higher, so one may still be lower. They rest partly on a stored DFT result in our DFT code's r²SCAN+rVV10, and partly on a structure that a learned potential relaxed, and DFT didn't. The nearest are in space groups P4/mnc and Fm-3m, and are estimated to lie about 20 and 55 meV per atom higher.", "The relaxed crystal is itself among the listed phases, one from the Materials Project, and the Materials Project or the COD lists a sample in its space group.", "No moments survive from a start with parallel spins.", "The band gap is indirect, from a point near k = (0.08, 0.19, −0.26) to the zone-boundary point k = (0.5, 0, 0). The least direct gap lies at the zone-boundary point k = (0.5, 0, 0). Here k is in the reciprocal axes of the conventional cell.", "Its band edges weren't searched for again with spin–orbit coupling, so its gap with that may be too wide."]}, "run_times": {"relaxation_and_ground_state": ["Our DFT code, r²SCAN+rVV10 single point, 2 runs (18 atoms, spin-polarised): 13 s (18 k-points) and 16 s (12 k-points) on 16 vCPUs (Intel Xeon).", "Our DFT code, r²SCAN+rVV10 single point (18 atoms, 12 k-points): 20 s on 4 vCPUs (AMD EPYC).", "Our DFT code, r²SCAN+rVV10 relaxation, 4 runs (18 atoms): from 21 s (8 k-points, 5 steps) to 41 s (12 k-points, 4 steps) on 16 vCPUs, summing to 2.0 min.", "Our DFT code, r²SCAN+rVV10 single point with band energies, 3 runs (18 atoms, 18 k-points): from 12 s (bands at 17 k-points) to 1.9 min (bands at 64 k-points) on 16 vCPUs, summing to 2.4 min.", "Our DFT code, r²SCAN+rVV10+SOC single point with band energies (18 atoms, 12 k-points, bands at 14 k-points): 26 s on 16 vCPUs (Intel Xeon).", "Together these used 87 vCPU-minutes."]}}